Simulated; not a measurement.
{"step": "Rh(MeCp)(chd)* → Rh(cyclo[CH2CHCHCHCHCH])(MeCp)* + H*", "covered_by": "(MeCp)*, 2 in the cell, or 1.3 a nm²", "abbreviations": {"MeCp": "methylcyclopentadienyl, C6H7", "chd": "1,3-cyclohexadiene, C6H8"}, "face": "Rh(111)", "about": "Part of a network of reactions for the thermal atomic layer deposition of Rh on itself. The slab was cut from the crystal at rev-vdW-DF2's lattice (a = 3.811 Å), and is 6.6 Å thick, with its lowest 50% of atoms held. In rev-vdW-DF2's tests of this slab with Cl, CO and an adatom, a finer k-mesh than the energies' moved an energy of adsorption by up to 0.01 eV (0.6%), a wider cell (where the site was the same) by 0.04 eV (2.1%), and more held layers by 0.06 eV (3.0%), where the percentages are of those energies' mean size. The clean slab has no moment in rev-vdW-DF2, but r²SCAN+rVV10 has a magnetic state that is 3 meV an atom lower, which isn't used.", "method": "Plane-wave PAW DFT in our DFT code. rev-vdW-DF2 made the structures and vibrations, from starts that learned potentials proposed, and r²SCAN+rVV10, optB88-vdW and RPBE are single points on those structures. optB88-vdW is close kin to rev-vdW-DF2, so their agreement shows little. RPBE has no dispersion, so it binds large fragments too weakly, to the slab and to each other. A star marks what is adsorbed. Energies are electronic, with no zero-point energy unless they say so. PET-MAD ran with D3 dispersion. The slab is Rh100, with its lowest 50 atoms held, in a cell of 1.57 nm² by 27.5 Å, with a dipole correction. Its k-mesh is 2×2 shifted for structures and 3×3 for energies, which are extrapolated from a Gaussian smearing of 0.2 eV. Each energy had a search for lower electronic states. rev-vdW-DF2's also tested for a magnet, and the other methods have spin only where it found one. In a bond or a structure the slab's atoms are marked (s) and the layer's (l), and z is from the slab's highest atom under the layer alone. Atoms count as bonded within 1.22 times the sum of their covalent radii plus 0.1 Å, and hollows of different stacking aren't told apart. Wavenumbers are with the slab held still, so by the reduced mass the stretch of a bond to one of its atoms is too low, by up to about half where that atom is much the lighter. The layer is held still too, so the stretch of a heavy atom's bond to one of its light atoms can be several times too low. The layer's copies are spectators, and whatever the equation names is added to them. Every structure has that same count, which stay whole on the slab but are arranged anew, and its energy is taken against the layer alone, as its own search arranged it, which needn't be the lowest way. What is added can squeeze the spectators into the rest of a small cell, which can cost more than on a wide face at this coverage. Only a metal atom that is added, bare or in a complex, may bond to spectators, and not if one of its ligands is their like. Any other bond to one counts as another species, and so as another step. Whether such a layer would form, or last at a process's temperature, isn't tested here. Each reactant and product is at its lowest found, in a cell of its own with the whole layer. But Rh(MeCp)(chd)* was sought by landing the free molecule, so a lower form may lie behind a barrier. A path may pass through such a form, and the values still count from the given one.", "the_layer_alone_in_rev-vdW-DF2": {"copies_by_their_bonds": {"C to 1 Rh (×5)": 2}}, "search": "The learned potential PET-MAD began 18 scans and 40 guesses with the bonds half made, tried tops in 64 further arrangements of the spectators, and refined the lowest. DFT tried 3 of its lowest paths, and a lower one may exist. Moves between sites, of the spectators too, are taken to be faster than the step.", "known_errors": ["Against 15 barriers of small molecules on Ru, Rh, Ir and NiAl, derived from measurements (three are those of functionals that match molecular beams, one of them RPBE), the mean absolute error was 0.41 eV (46% of the mean size) in rev-vdW-DF2, 0.50 (55%) in r²SCAN+rVV10, 0.35 (39%) in optB88-vdW and 0.16 (18%) in RPBE. On average rev-vdW-DF2 put the 7 from the gas 0.56 eV (77%) too low, the 5 splittings on the surface 0.29 eV (31%) too low and the 3 recombinations 0.28 eV (22%) too high. In rev-vdW-DF2, 29 differences between them of over 0.2 eV (0.87 on average) were 58% off, and 86% had the right sign. So rev-vdW-DF2 missed our pass mark (0.2 eV and 25%, with differences under 50% off and 85% right in sign). RPBE met it. Trends between faces are barely tested. No measured case had a halogen, a precursor or a large ligand, or was on Mo or a silicide.", "In all 26 whole reactions that were checked against tabulated enthalpies (of metal halides, carbonyls and RuO₄), all four methods put the way from the gaseous precursor to the film too far uphill, by a mean 1.6 to 1.9 eV a molecule (47% to 57% of the mean size). Their spread doesn't show this error, and how it's shared among the steps is unknown.", "That check is of clean faces. Among spectators only two values were checked, water's binding among O on Ru and CO's barrier to burning among O on Rh (with 0.44 of a layer, against the measured 0.5), and the mean absolute error was 0.18 eV (20% of the mean size) in rev-vdW-DF2, 0.33 (37%) in r²SCAN+rVV10, 0.18 (21%) in optB88-vdW and 0.27 (30%) in RPBE. These are too few for a pass.", "A lower arrangement may exist. A fragment that is no step's reactant has seldom had such a start.", "Of 161 random states and tops on covered faces, a search twice as long from another seed found one lower by over 0.1 eV for 29 (18%), by 1.12 eV at most, and only a higher one for 25. It found one for 1 of the 2 that had none.", "In 14 random cases with no spin in the narrower cells, VASP's r²SCAN+rVV10 gave the saddles' heights over their two ends within 0.008 eV of this program's on average (1.0% of their mean size), and 0.04 eV at worst."], "outcome": "The top is a saddle that was converged on DFT's forces, with a negative curvature along its mode. DFT relaxations from its two sides gave the structures before and after it. Those could stop at 0.05 eV/Å, so either may be a shelf and no true minimum.", "top_above_the_reactants_eV": {"covered": {"rev-vdW-DF2": 0.64, "r²SCAN+rVV10": 0.66, "optB88-vdW": 0.68, "RPBE": 0.73, "range": "0.09 eV, 13% of their mean size (0.04 eV without RPBE)"}, "clean": {"rev-vdW-DF2": 0.72, "r²SCAN+rVV10": 0.77, "optB88-vdW": 0.74, "RPBE": 0.61}}, "top_above_the_free_molecule_eV": {"covered": {"rev-vdW-DF2": -0.36, "r²SCAN+rVV10": -0.68, "optB88-vdW": -0.44, "RPBE": 1.57, "range": "2.25 eV, 295% of their mean size (0.32 eV without RPBE)", "signs": "differ, but only by RPBE's"}, "clean": {"rev-vdW-DF2": -0.63, "r²SCAN+rVV10": -0.96, "optB88-vdW": -0.63, "RPBE": 1.12}}, "rise_of_the_top_from_the_clean_face_eV": {"rev-vdW-DF2": 0.26, "r²SCAN+rVV10": 0.28, "optB88-vdW": 0.18, "RPBE": 0.45, "range": "0.27 eV, 92% of their mean size (0.10 eV without RPBE)", "signs": "agree"}, "rates": {"about": "By transition-state theory, at kT/h over the highest in free energy of the top and the two sides, with no tunnelling, diffusion or count of equivalent paths. Where two fragments meet, a constant is per site, and is to be multiplied by both coverages. The adsorbate's atoms vibrate harmonically on a rigid slab, with imaginary modes and those under 50 cm⁻¹ raised to that, which understates the entropy of what is loosely bound. They leave out the layer's own vibrations and the entropy of its arrangements. The products apart have no energy here, so no rise to them is counted.", "°C": [200, 300, 400], "forward": {"rev-vdW-DF2_zero_point_change_to_the_top_eV": -0.15, "rev-vdW-DF2_prefactor_over_the_top_at_300_°C_per_s": "2.1e+12", "log10_rate_constant_per_s": {"rev-vdW-DF2": [7.1, 8.1, 8.8], "r²SCAN+rVV10": [6.9, 7.9, 8.6], "optB88-vdW": [6.6, 7.7, 8.4], "RPBE": [6.1, 7.3, 8.1], "range": [1.0, 0.8, 0.7], "range_without_RPBE": [0.5, 0.4, 0.4]}}, "from_the_gas": {"about": "Of an ideal gas that is trapped at every collision, and then either leaves or takes this step, on 15 sites a nm². It assumes a free way to where the path begins, which may be a ready hole in the layer, so the real chance may be orders of magnitude lower.", "collisions_per_site_and_s_at_10_Pa": [5000.0, 4500.0, 4200.0], "log10_chance_per_collision_if_the_way_in_is_free": {"rev-vdW-DF2": [-0.1, -0.4, -0.8], "r²SCAN+rVV10": [0.0, 0.0, 0.0], "optB88-vdW": [0.0, -0.1, -0.4], "RPBE": [-20.0, -17.2, -15.2], "range": [20.0, 17.2, 15.2], "range_without_RPBE": [0.1, 0.4, 0.8]}}}, "in_rev-vdW-DF2": {"apart": {"Rh(MeCp)(chd)*": "C to 1 Rh (×2)"}, "along_the_path": {"before": {"eV_against_the_top_on_the_structures_mesh": -0.56, "parting_C21–H22_Å": 1.13, "bonded": "no bond to the slab"}, "top": {"eV_against_the_top_on_the_structures_mesh": 0.0, "parting_C21–H22_Å": 1.49, "bonded": "C to 1 Rh (×2); H to 1 Rh"}, "after": {"eV_against_the_top_on_the_structures_mesh": -0.54, "parting_C21–H22_Å": 2.44, "bonded": "C to 1 Rh (×2); H to 3 Rh"}}, "at_the_top": {"bonds_to_the_slab_Å": {"C17–Rh(s)": [2.38], "C21–Rh(s)": [2.39], "H22–Rh(s)": [1.67]}, "own_bonds_Å": {"Rh1–C6": 2.28, "C2–C6": 1.5, "Rh1–C7": 2.21, "C6–C7": 1.44, "Rh1–C9": 2.22, "C7–C9": 1.44, "Rh1–C11": 2.21, "C9–C11": 1.42, "Rh1–C13": 2.25, "C6–C13": 1.43, "C11–C13": 1.44, "Rh1–C15": 2.12, "Rh1–C17": 2.13, "C15–C17": 1.45, "Rh1–C19": 2.2, "C17–C19": 1.45, "C19–C21": 1.48, "C21–C24": 1.53, "Rh1–C27": 2.17, "C15–C27": 1.43, "C24–C27": 1.51}, "bader_charge_e": 0.02, "bader_charges_e": {"Rh1": 0.47, "C2": 0.04, "C6": -0.05, "C7": -0.11, "C9": -0.1, "C11": -0.09, "C13": -0.1, "C15": -0.1, "C17": -0.17, "C19": -0.08, "C21": -0.07, "C24": 0.05, "C27": -0.08}, "work_function_eV": {"the_layer_alone": 4.22, "with_it": 3.67}, "wavenumbers_cm-1": "861i 27 32 50 54 66 73 89 127 135 160 191 255 300 305 327 342 358 368 397 442 498 508 551 563 580 594 613 767 772 785 804 815 830 835 858 862 867 884 909 934 955 961 965 1005 1015 1027 1028 1046 1067 1107 1125 1157 1210 1217 1247 1276 1307 1324 1357 1364 1368 1370 1371 1384 1411 1431 1443 1466 1684 2618 2827 2930 2931 2969 2986 3006 3016 3029 3061 3129 3132 3142 3156", "to_the_nearest_spectators_Å": ["H8–H(l) 2.39", "H25–H(l) 2.41"], "structure_Å": "Rh1 0.00 0.00 4.29; C2 -1.04 3.10 5.12; H3 -2.08 2.93 4.80; H4 -0.49 3.53 4.27; H5 -1.06 3.85 5.92; C6 -0.42 1.82 5.59; C7 0.98 1.50 5.58; H8 1.78 2.15 5.23; C9 1.16 0.20 6.17; H10 2.11 -0.30 6.34; C11 -0.13 -0.31 6.48; H12 -0.35 -1.28 6.92; C13 -1.10 0.69 6.13; H14 -2.18 0.61 6.25; C15 -1.20 -0.56 2.63; H16 -2.23 -0.21 2.58; C17 -0.11 0.27 2.18; H18 -0.28 1.35 1.95; C19 1.20 -0.27 2.47; H20 2.06 0.40 2.38; C21 1.47 -1.72 2.31; H22 2.01 -2.51 1.17; H23 2.44 -1.96 2.77; C24 0.34 -2.61 2.83; H25 -0.02 -3.31 2.03; H26 0.70 -3.24 3.66; C27 -0.81 -1.76 3.31; H28 -1.61 -2.30 3.83; Rh(s) 0.03 0.77 -0.15; Rh(s) 1.40 -1.56 -0.08; H(l) 2.04 4.08 3.85; H(l) 0.16 -5.68 2.45"}}, "notes": ["In RPBE the reactant lies above the free molecule at this structure, so barriers and rates from that state mean little there."], "doubts": ["The barrier to getting through the layer from the gas has no estimate here, and may be what limits this step."], "run_times": ["a search for a fragment's layers with the learned potential PET-MAD (191 atoms): 3,828 s on 16 vCPUs (AMD EPYC).", "anneals by molecular dynamics, and relaxations with a learned potential, and not DFT (126 atoms): 107 s on one shared H100.", "relaxations with a learned potential, and not DFT (126 atoms): 1 s on one shared H100.", "rev-vdW-DF2 relaxation of a slab in our DFT code, 4 runs (126 atoms): 284 to 371 s each on 16 vCPUs (AMD EPYC).", "a run of our DFT code that needed more memory (126 atoms): 656 s on 16 vCPUs (AMD EPYC).", "rev-vdW-DF2 single point on a slab in our DFT code, with a search for lower electronic states (126 atoms): 699 s on 32 vCPUs (AMD EPYC).", "a search for a fragment's poses with the learned potential PET-MAD (128 atoms): 1,132 s on 16 vCPUs (AMD EPYC).", "a search for a step's saddles with the learned potential PET-MAD, 2 runs (128 to 154 atoms): 2,730 to 4,917 s each on 16 vCPUs (AMD EPYC, Intel Xeon).", "a search for a fragment's poses among spectators with the learned potential PET-MAD (154 atoms): 719 s on 16 vCPUs (AMD EPYC).", "rev-vdW-DF2 search for a saddle and its ends in our DFT code, with the learned potential PET-MAD choosing the steps (154 atoms): 3,000 s on 16 vCPUs (AMD EPYC).", "r²SCAN+rVV10 single point on a slab in our DFT code, with a search for lower electronic states, 2 runs (126 to 154 atoms): 486 to 664 s each on 16 vCPUs (AMD EPYC).", "optB88-vdW single point on a slab in our DFT code, with a search for lower electronic states, 2 runs (126 to 154 atoms): 141 to 189 s each on 16 vCPUs (AMD EPYC).", "RPBE single point on a slab in our DFT code, with a search for lower electronic states, 2 runs (126 to 154 atoms): 133 to 414 s each on 16 vCPUs (AMD EPYC, Intel Xeon).", "rev-vdW-DF2 single point on a slab in our DFT code, with a search for lower electronic states, 2 runs (126 to 154 atoms): 360 to 1,280 s each on 16 vCPUs (Intel Xeon).", "rev-vdW-DF2 force constants of an adsorbate by finite differences in our DFT code, 5 runs (154 atoms): 1,093 to 2,370 s each on 16 vCPUs (AMD EPYC, Intel Xeon)."]}